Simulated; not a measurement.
{"formula": "NaAgFeBr5", "space_group": "C2/c", "property": "effective masses", "method": {"name": "r²SCAN+U+rVV10 without spin–orbit coupling or phonons, as the bare bands' conductivity masses, averaged over each edge's carriers at 300 K", "program": "The DFT code and BoltzTraP2 26.3.1"}, "notes": ["A carrier's mass is the harmonic mean over directions.", "The distance to the next band is the least at one k-point, among the states within 0.1 eV of the edge.", "The masses are averaged over magnetic domains.", "The moments are held in their order, which a real crystal may have lost at 300 K. Another order, even of nearly the same energy, can halve or double a heavy mass.", "These masses can depend strongly on the U, and with the same U two codes differed by a quarter in one of our tests. Real carriers in such a crystal may hop as small polarons, which are left out.", "The remaining notes are on the crystal's structure and ground state.", "In our tests on five chlorides and bromides, the gap in r²SCAN with a U was up to 1.5 eV too narrow.", "r²SCAN+U+rVV10 can choose the wrong magnetic order, or give one to a crystal that really has none."], "caution": "Some of these results are doubtful; see the notes after them.", "values": {"electron_mass_mₑ": 10, "electron_masses_by_direction_mₑ": {"along b": 6.6, "at 3° from a": 12, "at 3° from the normal to the ab plane": 17}, "electron_density_of_states_mass_mₑ": 8.2, "effective_density_of_conduction_states_at_300_K_per_cm3": 5.9e+20, "distance_to_the_next_conduction_band_of_its_spin_eV": 0.0, "hole_mass_mₑ": 2.6, "hole_masses_by_direction_mₑ": {"at 3° from c": 1.1, "along b": 7.4, "at 3° from the normal to the bc plane": 10}, "hole_density_of_states_mass_mₑ": 5.1, "effective_density_of_valence_states_at_300_K_per_cm3": 2.9e+20, "distance_to_the_next_valence_band_of_its_spin_eV": 0.05}, "structure": {"cell": {"a": 9.465, "b": 11.684, "c": 9.322, "beta": 112.19}, "sites": [["Na", "4e", 0, 0.3395, 0.25], ["Ag", "4a", 0, 0, 0], ["Fe", "4e", 0, 0.6654, 0.25], ["Br", "4e", 0, 0.0966, 0.25], ["Br", "8f", 0.1386, 0.2211, 0.6406], ["Br", "8f", 0.1671, 0.4545, 0.9456]], "relaxed_in": "r²SCAN+U+rVV10 (U = 2.5 eV on Fe)", "starting_structure": "a calculated one from the Alexandria database"}, "ground_state": {"method": "r²SCAN+U+rVV10", "program": "dft", "energy_above_hull_meV_per_atom": 60, "magnetic_order": "antiferromagnetic"}, "notes_on_the_results": {"notes": ["The gap of these bands, 0.78 eV, is well under HSE06's, 1.60, but HSE06 can overstate the gaps of such compounds, so either may be the nearer.", "The magnetic cell is twice as large as the crystal's primitive cell. That folds the bands, so the next band can be the same one, brought from another wavevector."], "on_the_method": {"known_error": "We have no test on magnets or on bands as narrow as its electrons', whose masses depend strongly on the functional and the U, and whose real carriers often hop as small polarons."}}, "run_times": {"this_property": ["r²SCAN+U+rVV10 single point with band energies, 10 runs (32 atoms, 48 k-points, spin-polarised): from 39 s (bands at 1 k-point) to 5.1 min (bands at 160 k-points) on 16 vCPUs, summing to 34 min.", "BoltzTraP2, band interpolation and Boltzmann transport (32 atoms, 24 bands, 563 irreducible k-points): 7 s on 4 vCPUs (AMD EPYC).", "Together these used 9.1 vCPU-hours."]}}